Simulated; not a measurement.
{"material": "amorphous Hf₇₅Sr₂₅ oxide", "nominal_atomic_percent": {"Hf": 27.27, "O": 63.64, "Sr": 9.09}, "how_its_cells_were_made": "The learned potential PET-MAD-S 1.6 cooled 6 melts of about 99 atoms (starting temperature 4300 to 4500 K) at 95 to 99 K/ps, with its pressure corrected to DFT's, to 45% of their starting temperature, and then to 300 K in a few ps. VASP, in r²SCAN+rVV10 without spin, then relaxed each glass's atoms and volume at 0 K. Springs kept the hot anions from pairing. So fast a quench leaves more disorder than a real glass has, and the composition may really crystallise or unmix.", "cell": "Number 1 of 6. One cell's values scatter about the glass's.", "atoms_in_the_cell": {"Hf": 27, "O": 63, "Sr": 9}, "structure": {"method": "A learned potential's quench, last relaxed in r²SCAN+rVV10 by our DFT code.", "cubic_cell_side_angstrom": 11.07, "positions_angstrom": {"Hf": [[10.58, 10.69, 5.78], [2.64, 1.98, 2.47], [4.7, 6.61, 2.31], [8.89, 8.01, 5.3], [9.33, 9.62, 9.89], [2.82, 3.18, 8.86], [9.36, 4.97, 3.09], [0.64, 0.48, 8.45], [5.89, 2.68, 3.57], [6.4, 2.87, 9.34], [4.49, 0.11, 9.83], [10.4, 1.64, 3.03], [4.44, 3.8, 0.7], [7.35, 10.84, 4.43], [1.2, 5.0, 1.95], [5.1, 8.53, 4.78], [7.62, 0.8, 0.91], [4.82, 2.19, 6.55], [8.52, 5.48, 7.85], [10.07, 6.66, 0.2], [7.66, 8.35, 1.88], [6.63, 8.53, 7.59], [4.57, 9.9, 1.74], [3.36, 4.56, 4.42], [6.66, 5.58, 4.77], [2.72, 0.2, 4.95], [3.33, 9.55, 7.39]], "O": [[4.15, 2.3, 10.23], [10.89, 8.3, 10.25], [6.59, 6.87, 2.96], [1.82, 3.5, 3.54], [0.84, 0.76, 4.42], [6.83, 7.62, 5.53], [3.18, 9.33, 5.21], [1.03, 6.61, 0.77], [1.48, 10.63, 6.64], [2.42, 3.54, 1.02], [7.41, 4.07, 3.5], [2.79, 5.88, 2.89], [5.71, 8.21, 1.03], [2.61, 0.04, 8.99], [6.07, 9.74, 3.21], [2.37, 8.06, 8.16], [6.1, 10.01, 5.8], [4.68, 6.4, 4.6], [5.18, 3.91, 5.22], [10.84, 8.62, 5.41], [3.37, 9.84, 0.14], [0.95, 2.45, 9.04], [4.69, 8.13, 6.76], [3.83, 8.34, 2.9], [0.11, 5.76, 3.47], [6.32, 3.88, 11.05], [4.98, 3.62, 8.07], [5.69, 0.02, 0.44], [10.28, 5.25, 7.15], [8.67, 7.55, 7.33], [8.56, 10.18, 0.91], [8.45, 7.99, 10.96], [9.36, 0.44, 4.2], [2.76, 5.04, 9.23], [4.62, 2.14, 1.9], [8.74, 6.12, 4.61], [3.77, 2.0, 4.38], [9.21, 5.61, 9.85], [6.35, 6.85, 8.55], [10.37, 4.61, 1.2], [10.14, 3.3, 3.95], [6.49, 1.58, 5.33], [6.96, 1.13, 2.83], [8.47, 9.04, 3.58], [3.92, 0.41, 6.53], [8.92, 6.69, 1.88], [4.95, 9.64, 8.71], [3.13, 11.0, 2.85], [10.47, 1.28, 6.98], [0.91, 1.29, 1.75], [7.74, 1.48, 10.13], [8.04, 3.52, 8.5], [4.9, 4.46, 2.68], [2.31, 5.48, 5.73], [8.6, 10.05, 6.01], [7.07, 5.1, 6.57], [7.7, 9.79, 8.8], [10.42, 9.94, 8.03], [5.68, 1.2, 8.31], [4.41, 5.85, 0.47], [10.6, 0.21, 10.18], [2.84, 2.88, 6.87], [9.2, 1.93, 1.47]], "Sr": [[9.92, 2.97, 10.37], [1.69, 7.46, 4.38], [1.07, 10.24, 0.67], [0.12, 7.52, 7.77], [6.73, 6.28, 10.7], [8.05, 0.81, 7.59], [0.45, 3.58, 6.03], [2.81, 7.29, 10.35], [4.28, 5.87, 7.38]]}}, "density": {"method": "The volume that VASP's r²SCAN+rVV10 gave after the learned potential's quench.", "known_error": "It was 4% from the measured density (root mean square) in 45 oxide glasses and dense films.", "g_per_cm3": 8.1}, "thermal_conductivity": {"method": "Calculated by the harmonic theory of Allen and Feldman, in r²SCAN+rVV10 without spin, by our plane-wave PAW DFT code. That relaxed the cell's atoms again at its volume, to 0.003 eV/Å, and found its force constants by perturbation theory, at 500 eV and Γ. They were interpolated to 4×4×4 wavevectors, with the long-ranged forces of the Born charges. A mode's diffusivity sums its couplings to the others by the heat flux, and we gave that sum's delta function a Gaussian's standard deviation of 1 meV, which is four spacings of the lower half of the modes. The modes have Bose–Einstein statistics, and the structure is frozen at every temperature. Anharmonicity, the long free paths of sound waves, any electrons' heat and a film's interfaces are left out.", "known_error": "It usually reads low, and it failed its check on films. For about 55 bulk oxide glasses at room temperature, it gave a median 0.8 of the measured value, and 0.65 to 1.1 for eight in ten. About a quarter of those were measured as diffusivities, which we multiplied by our own heat capacities. For 19 oxide and nitride films the median was 0.8 too, but that range was 0.5 to 1.6, and it predicted the changes between one laboratory's films no better than assuming none. In–Zn and In–Ga–Zn oxides read 0.45 to 0.75, and no oxide of Hf or Zr could be checked. Other temperatures are nearly unchecked, and the cold values can be much lower still, as Si₃N₄'s was at 100 K.", "at_300_k_w_per_m_k": 0.749, "along_x_y_and_z_at_300_k_w_per_m_k": [0.751, 0.761, 0.737], "by_temperature_w_per_m_k": {"100 K": 0.398, "150 K": 0.529, "200 K": 0.628, "250 K": 0.699, "300 K": 0.749, "400 K": 0.812, "500 K": 0.847, "600 K": 0.868}}, "dielectric_response": {"method": "Perturbation theory in r²SCAN+rVV10 by our DFT code, on a shifted 2×2×2 mesh, with the ions' part from the harmonic modes at Γ. One soft mode can dominate that part in a cell.", "known_error": "These weren't themselves checked against measurements. In 356 oxide cells both constants were a median 2% above those of a method in VASP, whose static constant erred by about 25% against measured oxides. That one was 1.6 to 1.8 times too high for five of nine films with much La or Zr, and only 0.4 to 0.6 of the four highest measured constants, those of Nb₂O₅, SrTa₂O₆, LaLuO₃ and a bismuth borate.", "electronic_dielectric_constant": 3.95, "static_dielectric_constant": 16.3, "mean_born_charges_e": {"Hf": 4.68, "O": -2.38, "Sr": 2.62}}, "run_times": ["r²SCAN+rVV10 relaxation, perturbation theory with a field and Allen–Feldman sums in our DFT code (99 atoms): 877 s on 16 vCPUs (AMD EPYC)."]}